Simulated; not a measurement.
{"series": "Trapped holes in amorphous In–Zn oxides", "what_changes": "Zn's share of the cations, and the rate of cooling where the members' names differ in it", "about": "These values are gathered from the members' own records, and the series may have further members that aren't given here. A pair of members is compared in the methods that have both. The methods disagree on it if two put it in opposite orders, each by more than any stated margin, and it's otherwise too close to tell if one is within that margin. Signs are counted likewise. A percentage is null where the mean size is within the margin. Agreement between methods doesn't show that they're right.", "quantities": [{"quantity": "the mean over sites of the level (+2/0) from the conduction edge, in eV", "methods_and_checks": ["Plane-wave PAW DFT in our DFT code, in periodic amorphous cells of about 72 metal atoms that a learned potential quenched and r²SCAN relaxed. r²SCAN found the structures, and the hybrids are single points there. DD-PBE0 has 1/ε∞ of exact exchange, and HISS is a double range-separated hybrid. Each site is an O that was chosen for having the largest share of its cell's highest filled level in r²SCAN. \"HSE06, relaxed\" is no single point, but has each structure converged again in HSE06. At each charge DFT relaxed starting structures about the site. Where a first round of those gave a form of the wanted sort, with an even number of electrons, a learned potential proposed more. The lowest form of that sort was taken, which needn't be the lowest in the cell. Where hops were searched, it then settled, step by step, into any lower minimum that it reaches with its charge kept, either over less than 0.2 eV or, if that minimum is no hop away, by a way no higher than its lowest hop. The film wasn't annealed about it. No atom comes or goes, and charge 0 is the perfect film. At +2 two O are bonded, as a peroxide. The first starts lay within about 3.5 Å of the chosen O, and were followed wherever they relaxed to. At +1 one hole is trapped, within 4.2 Å of the chosen O, and may lie on other atoms. A single hole counts as trapped if two atoms have at least 0.45 of its spin in r²SCAN, by Hirshfeld's moments. r²SCAN tends to spread a hole, and to distort the film too little about it. It may find none where a hybrid would, and the hybrids' single points may bind one too weakly. That, or a missed form, would make the correlation energy U too low. So a hole was also relaxed in HSE06 directly, with the metals pushed back from one O near the defect, and the spin set there. It began from r²SCAN's lowest minimum, or from the form with no hole, and r²SCAN's starts may include its result. In \"HSE06, relaxed\", levels and comparisons between sites take the lower of the two forms, unless that hole went over 4.2 Å away. Where it's over 0.1 eV the lower, those comparisons leave out the other methods' values that involve this charge, as a film's means always do. They leave out those values in every method where HSE06's hole didn't stay at the defect, and r²SCAN's lies over 0.2 eV above one that spread or went elsewhere. A formation energy has the Fermi level at the same method's conduction edge and has Kumagai and Oba's correction for a charge's images. A level (q/q′) is the Fermi level at which those charges' lowest forms tie. Unless they say otherwise, levels are counted from the same method's conduction edge in the perfect cell, with its atoms at rest, so a positive one is in the band. The valence edge is that cell's highest filled level, and a level under it means that the holes would rather be in the band. Two charges' forms may lie at different places, and what is calculated from both then includes the energy of that move. A site that has no such form, as one that traps nothing, has no value. Two sites that lead to one form count once. The methods share their sites, so they can agree on a difference that is only the sites' scatter. At 30 sites of ten such defects in three compositions, r²SCAN's search was repeated with up to twice the starts and other random shakes. Of their 55 forms, 51 kept their energy within 0.05 eV. The other four differed by 0.3 to 0.5 eV (20 to 35% of r²SCAN's mean gap), two each way, so a search can miss a lower form. In cells four times as large, relaxed again in r²SCAN at the lower cutoff and with no new search, 55 formation energies moved by 0.13 eV, and 39 levels by 0.12 (root mean squares; both about 9% of that gap). Those of charged added O, of two holes and of two trapped electrons moved by up to 0.5. One lone hole spread further there. At the same structures, 16 r²SCAN levels differed in VASP by 0.04 eV, and 47 formation energies by 0.08 (root mean squares; 3 and 6% of that gap). From each method's conduction edge, 27 two-electron levels of added O, and of N, F or Cl in an O's place, lay on average 0.60 eV higher in r²SCAN than in the RPA with G₀W₀'s edge, and 0.42 higher in HSE06 (20 and 14% of G₀W₀'s gap). DD-PBE0's and HISS's differed from the RPA's by 2 and 4% of it (root mean squares). No energy or level of this defect in an amorphous film was compared with a measurement, so those and their trends with composition are unchecked. We found no sound measured energy of a peroxide of In, Ga or Zn. In crystals, the enthalpies of making Li₂O₂, SrO₂ and BaO₂ from their metals' oxides and O₂ were compared with measured ones, at 298 K and with r²SCAN's harmonic modes. HSE06's were too high by 0.29 eV for each added O (a root mean square; 49% of their size), which misses our bar of 0.2 eV, DD-PBE0's by 49%, HISS's by 41% and r²SCAN's by 27%. HSE06's changes between metals were off by 17% of the measured changes, within our bar of 50%. In crystalline β-Ga₂O₃ a spin resonance is put down to a hole that traps itself on one O, though that is disputed. r²SCAN's search found none there, which is a miss. HSE06's direct relaxation was added after that, and so doesn't count, but traps one, with its level 0.14 eV (3% of the gap) over the valence edge. HSE06's gap of amorphous InGaZnO₄ is 21% under measured ones, and DD-PBE0's and HISS's are 8 to 9% over."], "members": [{"member": "In:Ga:Zn = 1:0:0, cooled at 30 K/ps", "note": "Over 6 of 7 sites, with a standard error of about 0.03.", "r²SCAN": -0.88, "HSE06": -1.02, "DD-PBE0": -1.3, "HISS": -1.53, "HSE06, relaxed": -1.04}, {"member": "In:Ga:Zn = 5:0:1, cooled at 30 K/ps", "note": "Over 7 of 7 sites, with a standard error of about 0.10.", "r²SCAN": -0.83, "HSE06": -0.92, "DD-PBE0": -1.2, "HISS": -1.35, "HSE06, relaxed": -0.95}, {"member": "In:Ga:Zn = 2:0:1, cooled at 30 K/ps", "note": "Over 7 of 8 sites, with a standard error of about 0.04.", "r²SCAN": -0.96, "HSE06": -1.1, "DD-PBE0": -1.38, "HISS": -1.55, "HSE06, relaxed": -1.12}, {"member": "In:Ga:Zn = 1:0:1, cooled at 10 K/ps", "note": "Over 6 of 7 sites, with a standard error of about 0.10.", "r²SCAN": -1.01, "HSE06": -1.15, "DD-PBE0": -1.45, "HISS": -1.61, "HSE06, relaxed": -1.18}, {"member": "In:Ga:Zn = 1:0:2, cooled at 10 K/ps", "note": "Over 7 of 7 sites, with a standard error of about 0.06.", "r²SCAN": -1.18, "HSE06": -1.38, "DD-PBE0": -1.68, "HISS": -1.87, "HSE06, relaxed": -1.4}, {"member": "In:Ga:Zn = 1:0:3, cooled at 30 K/ps", "note": "Over 7 of 7 sites, with a standard error of about 0.09.", "r²SCAN": -1.08, "HSE06": -1.27, "DD-PBE0": -1.59, "HISS": -1.72, "HSE06, relaxed": -1.29}, {"member": "In:Ga:Zn = 1:0:5, cooled at 30 K/ps", "note": "Over 6 of 6 sites, with a standard error of about 0.08.", "r²SCAN": -1.21, "HSE06": -1.4, "DD-PBE0": -1.72, "HISS": -1.85, "HSE06, relaxed": -1.41}], "agreement": {"margin": 0.15, "all methods": {"on_each_member's_sign": {"agree": 7, "disagree": 0}, "on_each_pair's_order": {"agree": 11, "disagree": 0, "too_close_to_tell": 10}}, "HSE06 against r²SCAN": {"on_each_member's_sign": {"agree": 7, "disagree": 0}, "on_each_pair's_order": {"agree": 11, "disagree": 0, "too_close_to_tell": 10}, "mean_difference": -0.156, "mean_absolute_difference_as_percent_of_the_mean_size": 15.2, "mean_absolute_difference_in_changes_between_members_as_percent_of_their_mean_size": 25.8}, "DD-PBE0 against r²SCAN": {"on_each_member's_sign": {"agree": 7, "disagree": 0}, "on_each_pair's_order": {"agree": 11, "disagree": 0, "too_close_to_tell": 10}, "mean_difference": -0.453, "mean_absolute_difference_as_percent_of_the_mean_size": 44.3, "mean_absolute_difference_in_changes_between_members_as_percent_of_their_mean_size": 36.6}, "HISS against r²SCAN": {"on_each_member's_sign": {"agree": 7, "disagree": 0}, "on_each_pair's_order": {"agree": 11, "disagree": 0, "too_close_to_tell": 10}, "mean_difference": -0.619, "mean_absolute_difference_as_percent_of_the_mean_size": 60.6, "mean_absolute_difference_in_changes_between_members_as_percent_of_their_mean_size": 36.0}, "HSE06, relaxed against r²SCAN": {"on_each_member's_sign": {"agree": 7, "disagree": 0}, "on_each_pair's_order": {"agree": 11, "disagree": 0, "too_close_to_tell": 10}, "mean_difference": -0.177, "mean_absolute_difference_as_percent_of_the_mean_size": 17.3, "mean_absolute_difference_in_changes_between_members_as_percent_of_their_mean_size": 23.7}}}, {"quantity": "the mean over sites of the level (+2/+1) from the conduction edge, in eV", "methods_and_checks": ["Plane-wave PAW DFT in our DFT code, in periodic amorphous cells of about 72 metal atoms that a learned potential quenched and r²SCAN relaxed. r²SCAN found the structures, and the hybrids are single points there. DD-PBE0 has 1/ε∞ of exact exchange, and HISS is a double range-separated hybrid. Each site is an O that was chosen for having the largest share of its cell's highest filled level in r²SCAN. \"HSE06, relaxed\" is no single point, but has each structure converged again in HSE06. At each charge DFT relaxed starting structures about the site. Where a first round of those gave a form of the wanted sort, with an even number of electrons, a learned potential proposed more. The lowest form of that sort was taken, which needn't be the lowest in the cell. Where hops were searched, it then settled, step by step, into any lower minimum that it reaches with its charge kept, either over less than 0.2 eV or, if that minimum is no hop away, by a way no higher than its lowest hop. The film wasn't annealed about it. No atom comes or goes, and charge 0 is the perfect film. At +2 two O are bonded, as a peroxide. The first starts lay within about 3.5 Å of the chosen O, and were followed wherever they relaxed to. At +1 one hole is trapped, within 4.2 Å of the chosen O, and may lie on other atoms. A single hole counts as trapped if two atoms have at least 0.45 of its spin in r²SCAN, by Hirshfeld's moments. r²SCAN tends to spread a hole, and to distort the film too little about it. It may find none where a hybrid would, and the hybrids' single points may bind one too weakly. That, or a missed form, would make the correlation energy U too low. So a hole was also relaxed in HSE06 directly, with the metals pushed back from one O near the defect, and the spin set there. It began from r²SCAN's lowest minimum, or from the form with no hole, and r²SCAN's starts may include its result. In \"HSE06, relaxed\", levels and comparisons between sites take the lower of the two forms, unless that hole went over 4.2 Å away. Where it's over 0.1 eV the lower, those comparisons leave out the other methods' values that involve this charge, as a film's means always do. They leave out those values in every method where HSE06's hole didn't stay at the defect, and r²SCAN's lies over 0.2 eV above one that spread or went elsewhere. A formation energy has the Fermi level at the same method's conduction edge and has Kumagai and Oba's correction for a charge's images. A level (q/q′) is the Fermi level at which those charges' lowest forms tie. Unless they say otherwise, levels are counted from the same method's conduction edge in the perfect cell, with its atoms at rest, so a positive one is in the band. The valence edge is that cell's highest filled level, and a level under it means that the holes would rather be in the band. Two charges' forms may lie at different places, and what is calculated from both then includes the energy of that move. A site that has no such form, as one that traps nothing, has no value. Two sites that lead to one form count once. The methods share their sites, so they can agree on a difference that is only the sites' scatter. At 30 sites of ten such defects in three compositions, r²SCAN's search was repeated with up to twice the starts and other random shakes. Of their 55 forms, 51 kept their energy within 0.05 eV. The other four differed by 0.3 to 0.5 eV (20 to 35% of r²SCAN's mean gap), two each way, so a search can miss a lower form. In cells four times as large, relaxed again in r²SCAN at the lower cutoff and with no new search, 55 formation energies moved by 0.13 eV, and 39 levels by 0.12 (root mean squares; both about 9% of that gap). Those of charged added O, of two holes and of two trapped electrons moved by up to 0.5. One lone hole spread further there. At the same structures, 16 r²SCAN levels differed in VASP by 0.04 eV, and 47 formation energies by 0.08 (root mean squares; 3 and 6% of that gap). From each method's conduction edge, 27 two-electron levels of added O, and of N, F or Cl in an O's place, lay on average 0.60 eV higher in r²SCAN than in the RPA with G₀W₀'s edge, and 0.42 higher in HSE06 (20 and 14% of G₀W₀'s gap). DD-PBE0's and HISS's differed from the RPA's by 2 and 4% of it (root mean squares). No energy or level of this defect in an amorphous film was compared with a measurement, so those and their trends with composition are unchecked. We found no sound measured energy of a peroxide of In, Ga or Zn. In crystals, the enthalpies of making Li₂O₂, SrO₂ and BaO₂ from their metals' oxides and O₂ were compared with measured ones, at 298 K and with r²SCAN's harmonic modes. HSE06's were too high by 0.29 eV for each added O (a root mean square; 49% of their size), which misses our bar of 0.2 eV, DD-PBE0's by 49%, HISS's by 41% and r²SCAN's by 27%. HSE06's changes between metals were off by 17% of the measured changes, within our bar of 50%. In crystalline β-Ga₂O₃ a spin resonance is put down to a hole that traps itself on one O, though that is disputed. r²SCAN's search found none there, which is a miss. HSE06's direct relaxation was added after that, and so doesn't count, but traps one, with its level 0.14 eV (3% of the gap) over the valence edge. HSE06's gap of amorphous InGaZnO₄ is 21% under measured ones, and DD-PBE0's and HISS's are 8 to 9% over."], "members": [{"member": "In:Ga:Zn = 1:0:0, cooled at 30 K/ps", "note": "Over 6 of 7 sites, with a standard error of about 0.07.", "HSE06, relaxed": -0.79}, {"member": "In:Ga:Zn = 5:0:1, cooled at 30 K/ps", "note": "Over 7 of 7 sites, with a standard error of about 0.25.", "HSE06, relaxed": -0.51}, {"member": "In:Ga:Zn = 2:0:1, cooled at 30 K/ps", "note": "Over 7 of 8 sites, with a standard error of about 0.06.", "HSE06, relaxed": -0.65}, {"member": "In:Ga:Zn = 1:0:1, cooled at 10 K/ps", "note": "Over 5 of 7 sites, with a standard error of about 0.19. Those that have it needn't be typical.", "HSE06, relaxed": -0.7}, {"member": "In:Ga:Zn = 1:0:2, cooled at 10 K/ps", "note": "Over 7 of 7 sites, with a standard error of about 0.06.", "HSE06, relaxed": -1.07}, {"member": "In:Ga:Zn = 1:0:3, cooled at 30 K/ps", "note": "Over 7 of 7 sites, with a standard error of about 0.08.", "HSE06, relaxed": -0.99}, {"member": "In:Ga:Zn = 1:0:5, cooled at 30 K/ps", "note": "Over 6 of 6 sites, with a standard error of about 0.09.", "HSE06, relaxed": -1.15}]}, {"quantity": "the mean over sites of the level (+1/0) from the conduction edge, in eV", "methods_and_checks": ["Plane-wave PAW DFT in our DFT code, in periodic amorphous cells of about 72 metal atoms that a learned potential quenched and r²SCAN relaxed. r²SCAN found the structures, and the hybrids are single points there. DD-PBE0 has 1/ε∞ of exact exchange, and HISS is a double range-separated hybrid. Each site is an O that was chosen for having the largest share of its cell's highest filled level in r²SCAN. \"HSE06, relaxed\" is no single point, but has each structure converged again in HSE06. At each charge DFT relaxed starting structures about the site. Where a first round of those gave a form of the wanted sort, with an even number of electrons, a learned potential proposed more. The lowest form of that sort was taken, which needn't be the lowest in the cell. Where hops were searched, it then settled, step by step, into any lower minimum that it reaches with its charge kept, either over less than 0.2 eV or, if that minimum is no hop away, by a way no higher than its lowest hop. The film wasn't annealed about it. No atom comes or goes, and charge 0 is the perfect film. At +2 two O are bonded, as a peroxide. The first starts lay within about 3.5 Å of the chosen O, and were followed wherever they relaxed to. At +1 one hole is trapped, within 4.2 Å of the chosen O, and may lie on other atoms. A single hole counts as trapped if two atoms have at least 0.45 of its spin in r²SCAN, by Hirshfeld's moments. r²SCAN tends to spread a hole, and to distort the film too little about it. It may find none where a hybrid would, and the hybrids' single points may bind one too weakly. That, or a missed form, would make the correlation energy U too low. So a hole was also relaxed in HSE06 directly, with the metals pushed back from one O near the defect, and the spin set there. It began from r²SCAN's lowest minimum, or from the form with no hole, and r²SCAN's starts may include its result. In \"HSE06, relaxed\", levels and comparisons between sites take the lower of the two forms, unless that hole went over 4.2 Å away. Where it's over 0.1 eV the lower, those comparisons leave out the other methods' values that involve this charge, as a film's means always do. They leave out those values in every method where HSE06's hole didn't stay at the defect, and r²SCAN's lies over 0.2 eV above one that spread or went elsewhere. A formation energy has the Fermi level at the same method's conduction edge and has Kumagai and Oba's correction for a charge's images. A level (q/q′) is the Fermi level at which those charges' lowest forms tie. Unless they say otherwise, levels are counted from the same method's conduction edge in the perfect cell, with its atoms at rest, so a positive one is in the band. The valence edge is that cell's highest filled level, and a level under it means that the holes would rather be in the band. Two charges' forms may lie at different places, and what is calculated from both then includes the energy of that move. A site that has no such form, as one that traps nothing, has no value. Two sites that lead to one form count once. The methods share their sites, so they can agree on a difference that is only the sites' scatter. At 30 sites of ten such defects in three compositions, r²SCAN's search was repeated with up to twice the starts and other random shakes. Of their 55 forms, 51 kept their energy within 0.05 eV. The other four differed by 0.3 to 0.5 eV (20 to 35% of r²SCAN's mean gap), two each way, so a search can miss a lower form. In cells four times as large, relaxed again in r²SCAN at the lower cutoff and with no new search, 55 formation energies moved by 0.13 eV, and 39 levels by 0.12 (root mean squares; both about 9% of that gap). Those of charged added O, of two holes and of two trapped electrons moved by up to 0.5. One lone hole spread further there. At the same structures, 16 r²SCAN levels differed in VASP by 0.04 eV, and 47 formation energies by 0.08 (root mean squares; 3 and 6% of that gap). From each method's conduction edge, 27 two-electron levels of added O, and of N, F or Cl in an O's place, lay on average 0.60 eV higher in r²SCAN than in the RPA with G₀W₀'s edge, and 0.42 higher in HSE06 (20 and 14% of G₀W₀'s gap). DD-PBE0's and HISS's differed from the RPA's by 2 and 4% of it (root mean squares). No energy or level of this defect in an amorphous film was compared with a measurement, so those and their trends with composition are unchecked. We found no sound measured energy of a peroxide of In, Ga or Zn. In crystals, the enthalpies of making Li₂O₂, SrO₂ and BaO₂ from their metals' oxides and O₂ were compared with measured ones, at 298 K and with r²SCAN's harmonic modes. HSE06's were too high by 0.29 eV for each added O (a root mean square; 49% of their size), which misses our bar of 0.2 eV, DD-PBE0's by 49%, HISS's by 41% and r²SCAN's by 27%. HSE06's changes between metals were off by 17% of the measured changes, within our bar of 50%. In crystalline β-Ga₂O₃ a spin resonance is put down to a hole that traps itself on one O, though that is disputed. r²SCAN's search found none there, which is a miss. HSE06's direct relaxation was added after that, and so doesn't count, but traps one, with its level 0.14 eV (3% of the gap) over the valence edge. HSE06's gap of amorphous InGaZnO₄ is 21% under measured ones, and DD-PBE0's and HISS's are 8 to 9% over."], "members": [{"member": "In:Ga:Zn = 1:0:0, cooled at 30 K/ps", "note": "Over 7 of 7 sites, with a standard error of about 0.05.", "HSE06, relaxed": -1.29}, {"member": "In:Ga:Zn = 5:0:1, cooled at 30 K/ps", "note": "Over 7 of 7 sites, with a standard error of about 0.07.", "HSE06, relaxed": -1.4}, {"member": "In:Ga:Zn = 2:0:1, cooled at 30 K/ps", "note": "Over 8 of 8 sites, with a standard error of about 0.07.", "HSE06, relaxed": -1.61}, {"member": "In:Ga:Zn = 1:0:1, cooled at 10 K/ps", "note": "Over 6 of 7 sites, with a standard error of about 0.05.", "HSE06, relaxed": -1.6}, {"member": "In:Ga:Zn = 1:0:2, cooled at 10 K/ps", "note": "Over 7 of 7 sites, with a standard error of about 0.08.", "HSE06, relaxed": -1.72}, {"member": "In:Ga:Zn = 1:0:3, cooled at 30 K/ps", "note": "Over 7 of 7 sites, with a standard error of about 0.11.", "HSE06, relaxed": -1.58}, {"member": "In:Ga:Zn = 1:0:5, cooled at 30 K/ps", "note": "Over 6 of 6 sites, with a standard error of about 0.08.", "HSE06, relaxed": -1.67}]}, {"quantity": "the mean over sites of the level (+2/0) over the valence edge, in eV", "methods_and_checks": ["Plane-wave PAW DFT in our DFT code, in periodic amorphous cells of about 72 metal atoms that a learned potential quenched and r²SCAN relaxed. r²SCAN found the structures, and the hybrids are single points there. DD-PBE0 has 1/ε∞ of exact exchange, and HISS is a double range-separated hybrid. Each site is an O that was chosen for having the largest share of its cell's highest filled level in r²SCAN. \"HSE06, relaxed\" is no single point, but has each structure converged again in HSE06. At each charge DFT relaxed starting structures about the site. Where a first round of those gave a form of the wanted sort, with an even number of electrons, a learned potential proposed more. The lowest form of that sort was taken, which needn't be the lowest in the cell. Where hops were searched, it then settled, step by step, into any lower minimum that it reaches with its charge kept, either over less than 0.2 eV or, if that minimum is no hop away, by a way no higher than its lowest hop. The film wasn't annealed about it. No atom comes or goes, and charge 0 is the perfect film. At +2 two O are bonded, as a peroxide. The first starts lay within about 3.5 Å of the chosen O, and were followed wherever they relaxed to. At +1 one hole is trapped, within 4.2 Å of the chosen O, and may lie on other atoms. A single hole counts as trapped if two atoms have at least 0.45 of its spin in r²SCAN, by Hirshfeld's moments. r²SCAN tends to spread a hole, and to distort the film too little about it. It may find none where a hybrid would, and the hybrids' single points may bind one too weakly. That, or a missed form, would make the correlation energy U too low. So a hole was also relaxed in HSE06 directly, with the metals pushed back from one O near the defect, and the spin set there. It began from r²SCAN's lowest minimum, or from the form with no hole, and r²SCAN's starts may include its result. In \"HSE06, relaxed\", levels and comparisons between sites take the lower of the two forms, unless that hole went over 4.2 Å away. Where it's over 0.1 eV the lower, those comparisons leave out the other methods' values that involve this charge, as a film's means always do. They leave out those values in every method where HSE06's hole didn't stay at the defect, and r²SCAN's lies over 0.2 eV above one that spread or went elsewhere. A formation energy has the Fermi level at the same method's conduction edge and has Kumagai and Oba's correction for a charge's images. A level (q/q′) is the Fermi level at which those charges' lowest forms tie. Unless they say otherwise, levels are counted from the same method's conduction edge in the perfect cell, with its atoms at rest, so a positive one is in the band. The valence edge is that cell's highest filled level, and a level under it means that the holes would rather be in the band. Two charges' forms may lie at different places, and what is calculated from both then includes the energy of that move. A site that has no such form, as one that traps nothing, has no value. Two sites that lead to one form count once. The methods share their sites, so they can agree on a difference that is only the sites' scatter. At 30 sites of ten such defects in three compositions, r²SCAN's search was repeated with up to twice the starts and other random shakes. Of their 55 forms, 51 kept their energy within 0.05 eV. The other four differed by 0.3 to 0.5 eV (20 to 35% of r²SCAN's mean gap), two each way, so a search can miss a lower form. In cells four times as large, relaxed again in r²SCAN at the lower cutoff and with no new search, 55 formation energies moved by 0.13 eV, and 39 levels by 0.12 (root mean squares; both about 9% of that gap). Those of charged added O, of two holes and of two trapped electrons moved by up to 0.5. One lone hole spread further there. At the same structures, 16 r²SCAN levels differed in VASP by 0.04 eV, and 47 formation energies by 0.08 (root mean squares; 3 and 6% of that gap). From each method's conduction edge, 27 two-electron levels of added O, and of N, F or Cl in an O's place, lay on average 0.60 eV higher in r²SCAN than in the RPA with G₀W₀'s edge, and 0.42 higher in HSE06 (20 and 14% of G₀W₀'s gap). DD-PBE0's and HISS's differed from the RPA's by 2 and 4% of it (root mean squares). No energy or level of this defect in an amorphous film was compared with a measurement, so those and their trends with composition are unchecked. We found no sound measured energy of a peroxide of In, Ga or Zn. In crystals, the enthalpies of making Li₂O₂, SrO₂ and BaO₂ from their metals' oxides and O₂ were compared with measured ones, at 298 K and with r²SCAN's harmonic modes. HSE06's were too high by 0.29 eV for each added O (a root mean square; 49% of their size), which misses our bar of 0.2 eV, DD-PBE0's by 49%, HISS's by 41% and r²SCAN's by 27%. HSE06's changes between metals were off by 17% of the measured changes, within our bar of 50%. In crystalline β-Ga₂O₃ a spin resonance is put down to a hole that traps itself on one O, though that is disputed. r²SCAN's search found none there, which is a miss. HSE06's direct relaxation was added after that, and so doesn't count, but traps one, with its level 0.14 eV (3% of the gap) over the valence edge. HSE06's gap of amorphous InGaZnO₄ is 21% under measured ones, and DD-PBE0's and HISS's are 8 to 9% over."], "members": [{"member": "In:Ga:Zn = 1:0:0, cooled at 30 K/ps", "note": "Over 6 of 7 sites, with a standard error of about 0.04.", "r²SCAN": 0.15, "HSE06": 0.97, "DD-PBE0": 1.31, "HISS": 1.4, "HSE06, relaxed": 1.04}, {"member": "In:Ga:Zn = 5:0:1, cooled at 30 K/ps", "note": "Over 7 of 7 sites, with a standard error of about 0.11.", "r²SCAN": 0.08, "HSE06": 0.99, "DD-PBE0": 1.34, "HISS": 1.45, "HSE06, relaxed": 1.03}, {"member": "In:Ga:Zn = 2:0:1, cooled at 30 K/ps", "note": "Over 7 of 8 sites, with a standard error of about 0.04.", "r²SCAN": -0.08, "HSE06": 0.82, "DD-PBE0": 1.18, "HISS": 1.24, "HSE06, relaxed": 0.87}, {"member": "In:Ga:Zn = 1:0:1, cooled at 10 K/ps", "note": "Over 6 of 7 sites, with a standard error of about 0.10.", "r²SCAN": -0.11, "HSE06": 0.81, "DD-PBE0": 1.18, "HISS": 1.24, "HSE06, relaxed": 0.85}, {"member": "In:Ga:Zn = 1:0:2, cooled at 10 K/ps", "note": "Over 7 of 7 sites, with a standard error of about 0.04.", "r²SCAN": -0.23, "HSE06": 0.67, "DD-PBE0": 1.04, "HISS": 1.07, "HSE06, relaxed": 0.71}, {"member": "In:Ga:Zn = 1:0:3, cooled at 30 K/ps", "note": "Over 7 of 7 sites, with a standard error of about 0.08.", "r²SCAN": -0.14, "HSE06": 0.79, "DD-PBE0": 1.18, "HISS": 1.23, "HSE06, relaxed": 0.82}, {"member": "In:Ga:Zn = 1:0:5, cooled at 30 K/ps", "note": "Over 6 of 6 sites, with a standard error of about 0.06.", "r²SCAN": -0.29, "HSE06": 0.64, "DD-PBE0": 1.04, "HISS": 1.08, "HSE06, relaxed": 0.66}], "agreement": {"margin": 0.15, "all methods": {"on_each_member's_sign": {"agree": 0, "disagree": 2, "too_close_to_tell": 5}, "on_each_pair's_order": {"agree": 7, "disagree": 0, "too_close_to_tell": 14}}, "HSE06 against r²SCAN": {"on_each_member's_sign": {"agree": 0, "disagree": 2, "too_close_to_tell": 5}, "on_each_pair's_order": {"agree": 11, "disagree": 0, "too_close_to_tell": 10}, "mean_difference": 0.901, "mean_absolute_difference_as_percent_of_the_mean_size": 584.3, "mean_absolute_difference_in_changes_between_members_as_percent_of_their_mean_size": 20.5}, "DD-PBE0 against r²SCAN": {"on_each_member's_sign": {"agree": 0, "disagree": 2, "too_close_to_tell": 5}, "on_each_pair's_order": {"agree": 7, "disagree": 0, "too_close_to_tell": 14}, "mean_difference": 1.27, "mean_absolute_difference_as_percent_of_the_mean_size": 823.1, "mean_absolute_difference_in_changes_between_members_as_percent_of_their_mean_size": 33.0}, "HISS against r²SCAN": {"on_each_member's_sign": {"agree": 0, "disagree": 2, "too_close_to_tell": 5}, "on_each_pair's_order": {"agree": 12, "disagree": 0, "too_close_to_tell": 9}, "mean_difference": 1.33, "mean_absolute_difference_as_percent_of_the_mean_size": 863.9, "mean_absolute_difference_in_changes_between_members_as_percent_of_their_mean_size": 27.5}, "HSE06, relaxed against r²SCAN": {"on_each_member's_sign": {"agree": 0, "disagree": 2, "too_close_to_tell": 5}, "on_each_pair's_order": {"agree": 12, "disagree": 0, "too_close_to_tell": 9}, "mean_difference": 0.943, "mean_absolute_difference_as_percent_of_the_mean_size": 611.1, "mean_absolute_difference_in_changes_between_members_as_percent_of_their_mean_size": 12.5}}}, {"quantity": "the mean over sites of the level (+2/+1) over the valence edge, in eV", "methods_and_checks": ["Plane-wave PAW DFT in our DFT code, in periodic amorphous cells of about 72 metal atoms that a learned potential quenched and r²SCAN relaxed. r²SCAN found the structures, and the hybrids are single points there. DD-PBE0 has 1/ε∞ of exact exchange, and HISS is a double range-separated hybrid. Each site is an O that was chosen for having the largest share of its cell's highest filled level in r²SCAN. \"HSE06, relaxed\" is no single point, but has each structure converged again in HSE06. At each charge DFT relaxed starting structures about the site. Where a first round of those gave a form of the wanted sort, with an even number of electrons, a learned potential proposed more. The lowest form of that sort was taken, which needn't be the lowest in the cell. Where hops were searched, it then settled, step by step, into any lower minimum that it reaches with its charge kept, either over less than 0.2 eV or, if that minimum is no hop away, by a way no higher than its lowest hop. The film wasn't annealed about it. No atom comes or goes, and charge 0 is the perfect film. At +2 two O are bonded, as a peroxide. The first starts lay within about 3.5 Å of the chosen O, and were followed wherever they relaxed to. At +1 one hole is trapped, within 4.2 Å of the chosen O, and may lie on other atoms. A single hole counts as trapped if two atoms have at least 0.45 of its spin in r²SCAN, by Hirshfeld's moments. r²SCAN tends to spread a hole, and to distort the film too little about it. It may find none where a hybrid would, and the hybrids' single points may bind one too weakly. That, or a missed form, would make the correlation energy U too low. So a hole was also relaxed in HSE06 directly, with the metals pushed back from one O near the defect, and the spin set there. It began from r²SCAN's lowest minimum, or from the form with no hole, and r²SCAN's starts may include its result. In \"HSE06, relaxed\", levels and comparisons between sites take the lower of the two forms, unless that hole went over 4.2 Å away. Where it's over 0.1 eV the lower, those comparisons leave out the other methods' values that involve this charge, as a film's means always do. They leave out those values in every method where HSE06's hole didn't stay at the defect, and r²SCAN's lies over 0.2 eV above one that spread or went elsewhere. A formation energy has the Fermi level at the same method's conduction edge and has Kumagai and Oba's correction for a charge's images. A level (q/q′) is the Fermi level at which those charges' lowest forms tie. Unless they say otherwise, levels are counted from the same method's conduction edge in the perfect cell, with its atoms at rest, so a positive one is in the band. The valence edge is that cell's highest filled level, and a level under it means that the holes would rather be in the band. Two charges' forms may lie at different places, and what is calculated from both then includes the energy of that move. A site that has no such form, as one that traps nothing, has no value. Two sites that lead to one form count once. The methods share their sites, so they can agree on a difference that is only the sites' scatter. At 30 sites of ten such defects in three compositions, r²SCAN's search was repeated with up to twice the starts and other random shakes. Of their 55 forms, 51 kept their energy within 0.05 eV. The other four differed by 0.3 to 0.5 eV (20 to 35% of r²SCAN's mean gap), two each way, so a search can miss a lower form. In cells four times as large, relaxed again in r²SCAN at the lower cutoff and with no new search, 55 formation energies moved by 0.13 eV, and 39 levels by 0.12 (root mean squares; both about 9% of that gap). Those of charged added O, of two holes and of two trapped electrons moved by up to 0.5. One lone hole spread further there. At the same structures, 16 r²SCAN levels differed in VASP by 0.04 eV, and 47 formation energies by 0.08 (root mean squares; 3 and 6% of that gap). From each method's conduction edge, 27 two-electron levels of added O, and of N, F or Cl in an O's place, lay on average 0.60 eV higher in r²SCAN than in the RPA with G₀W₀'s edge, and 0.42 higher in HSE06 (20 and 14% of G₀W₀'s gap). DD-PBE0's and HISS's differed from the RPA's by 2 and 4% of it (root mean squares). No energy or level of this defect in an amorphous film was compared with a measurement, so those and their trends with composition are unchecked. We found no sound measured energy of a peroxide of In, Ga or Zn. In crystals, the enthalpies of making Li₂O₂, SrO₂ and BaO₂ from their metals' oxides and O₂ were compared with measured ones, at 298 K and with r²SCAN's harmonic modes. HSE06's were too high by 0.29 eV for each added O (a root mean square; 49% of their size), which misses our bar of 0.2 eV, DD-PBE0's by 49%, HISS's by 41% and r²SCAN's by 27%. HSE06's changes between metals were off by 17% of the measured changes, within our bar of 50%. In crystalline β-Ga₂O₃ a spin resonance is put down to a hole that traps itself on one O, though that is disputed. r²SCAN's search found none there, which is a miss. HSE06's direct relaxation was added after that, and so doesn't count, but traps one, with its level 0.14 eV (3% of the gap) over the valence edge. HSE06's gap of amorphous InGaZnO₄ is 21% under measured ones, and DD-PBE0's and HISS's are 8 to 9% over."], "members": [{"member": "In:Ga:Zn = 1:0:0, cooled at 30 K/ps", "note": "Over 6 of 7 sites, with a standard error of about 0.09.", "HSE06, relaxed": 1.29}, {"member": "In:Ga:Zn = 5:0:1, cooled at 30 K/ps", "note": "Over 7 of 7 sites, with a standard error of about 0.26.", "HSE06, relaxed": 1.48}, {"member": "In:Ga:Zn = 2:0:1, cooled at 30 K/ps", "note": "Over 7 of 8 sites, with a standard error of about 0.06.", "HSE06, relaxed": 1.34}, {"member": "In:Ga:Zn = 1:0:1, cooled at 10 K/ps", "note": "Over 5 of 7 sites, with a standard error of about 0.17. Those that have it needn't be typical.", "HSE06, relaxed": 1.34}, {"member": "In:Ga:Zn = 1:0:2, cooled at 10 K/ps", "note": "Over 7 of 7 sites, with a standard error of about 0.05.", "HSE06, relaxed": 1.04}, {"member": "In:Ga:Zn = 1:0:3, cooled at 30 K/ps", "note": "Over 7 of 7 sites, with a standard error of about 0.07.", "HSE06, relaxed": 1.11}, {"member": "In:Ga:Zn = 1:0:5, cooled at 30 K/ps", "note": "Over 6 of 6 sites, with a standard error of about 0.09.", "HSE06, relaxed": 0.92}]}, {"quantity": "the mean over sites of the level (+1/0) over the valence edge, in eV", "methods_and_checks": ["Plane-wave PAW DFT in our DFT code, in periodic amorphous cells of about 72 metal atoms that a learned potential quenched and r²SCAN relaxed. r²SCAN found the structures, and the hybrids are single points there. DD-PBE0 has 1/ε∞ of exact exchange, and HISS is a double range-separated hybrid. Each site is an O that was chosen for having the largest share of its cell's highest filled level in r²SCAN. \"HSE06, relaxed\" is no single point, but has each structure converged again in HSE06. At each charge DFT relaxed starting structures about the site. Where a first round of those gave a form of the wanted sort, with an even number of electrons, a learned potential proposed more. The lowest form of that sort was taken, which needn't be the lowest in the cell. Where hops were searched, it then settled, step by step, into any lower minimum that it reaches with its charge kept, either over less than 0.2 eV or, if that minimum is no hop away, by a way no higher than its lowest hop. The film wasn't annealed about it. No atom comes or goes, and charge 0 is the perfect film. At +2 two O are bonded, as a peroxide. The first starts lay within about 3.5 Å of the chosen O, and were followed wherever they relaxed to. At +1 one hole is trapped, within 4.2 Å of the chosen O, and may lie on other atoms. A single hole counts as trapped if two atoms have at least 0.45 of its spin in r²SCAN, by Hirshfeld's moments. r²SCAN tends to spread a hole, and to distort the film too little about it. It may find none where a hybrid would, and the hybrids' single points may bind one too weakly. That, or a missed form, would make the correlation energy U too low. So a hole was also relaxed in HSE06 directly, with the metals pushed back from one O near the defect, and the spin set there. It began from r²SCAN's lowest minimum, or from the form with no hole, and r²SCAN's starts may include its result. In \"HSE06, relaxed\", levels and comparisons between sites take the lower of the two forms, unless that hole went over 4.2 Å away. Where it's over 0.1 eV the lower, those comparisons leave out the other methods' values that involve this charge, as a film's means always do. They leave out those values in every method where HSE06's hole didn't stay at the defect, and r²SCAN's lies over 0.2 eV above one that spread or went elsewhere. A formation energy has the Fermi level at the same method's conduction edge and has Kumagai and Oba's correction for a charge's images. A level (q/q′) is the Fermi level at which those charges' lowest forms tie. Unless they say otherwise, levels are counted from the same method's conduction edge in the perfect cell, with its atoms at rest, so a positive one is in the band. The valence edge is that cell's highest filled level, and a level under it means that the holes would rather be in the band. Two charges' forms may lie at different places, and what is calculated from both then includes the energy of that move. A site that has no such form, as one that traps nothing, has no value. Two sites that lead to one form count once. The methods share their sites, so they can agree on a difference that is only the sites' scatter. At 30 sites of ten such defects in three compositions, r²SCAN's search was repeated with up to twice the starts and other random shakes. Of their 55 forms, 51 kept their energy within 0.05 eV. The other four differed by 0.3 to 0.5 eV (20 to 35% of r²SCAN's mean gap), two each way, so a search can miss a lower form. In cells four times as large, relaxed again in r²SCAN at the lower cutoff and with no new search, 55 formation energies moved by 0.13 eV, and 39 levels by 0.12 (root mean squares; both about 9% of that gap). Those of charged added O, of two holes and of two trapped electrons moved by up to 0.5. One lone hole spread further there. At the same structures, 16 r²SCAN levels differed in VASP by 0.04 eV, and 47 formation energies by 0.08 (root mean squares; 3 and 6% of that gap). From each method's conduction edge, 27 two-electron levels of added O, and of N, F or Cl in an O's place, lay on average 0.60 eV higher in r²SCAN than in the RPA with G₀W₀'s edge, and 0.42 higher in HSE06 (20 and 14% of G₀W₀'s gap). DD-PBE0's and HISS's differed from the RPA's by 2 and 4% of it (root mean squares). No energy or level of this defect in an amorphous film was compared with a measurement, so those and their trends with composition are unchecked. We found no sound measured energy of a peroxide of In, Ga or Zn. In crystals, the enthalpies of making Li₂O₂, SrO₂ and BaO₂ from their metals' oxides and O₂ were compared with measured ones, at 298 K and with r²SCAN's harmonic modes. HSE06's were too high by 0.29 eV for each added O (a root mean square; 49% of their size), which misses our bar of 0.2 eV, DD-PBE0's by 49%, HISS's by 41% and r²SCAN's by 27%. HSE06's changes between metals were off by 17% of the measured changes, within our bar of 50%. In crystalline β-Ga₂O₃ a spin resonance is put down to a hole that traps itself on one O, though that is disputed. r²SCAN's search found none there, which is a miss. HSE06's direct relaxation was added after that, and so doesn't count, but traps one, with its level 0.14 eV (3% of the gap) over the valence edge. HSE06's gap of amorphous InGaZnO₄ is 21% under measured ones, and DD-PBE0's and HISS's are 8 to 9% over."], "members": [{"member": "In:Ga:Zn = 1:0:0, cooled at 30 K/ps", "note": "Over 7 of 7 sites, with a standard error of about 0.04.", "HSE06, relaxed": 0.78}, {"member": "In:Ga:Zn = 5:0:1, cooled at 30 K/ps", "note": "Over 7 of 7 sites, with a standard error of about 0.07.", "HSE06, relaxed": 0.58}, {"member": "In:Ga:Zn = 2:0:1, cooled at 30 K/ps", "note": "Over 8 of 8 sites, with a standard error of about 0.06.", "HSE06, relaxed": 0.37}, {"member": "In:Ga:Zn = 1:0:1, cooled at 10 K/ps", "note": "Over 6 of 7 sites, with a standard error of about 0.05.", "HSE06, relaxed": 0.44}, {"member": "In:Ga:Zn = 1:0:2, cooled at 10 K/ps", "note": "Over 7 of 7 sites, with a standard error of about 0.06.", "HSE06, relaxed": 0.38}, {"member": "In:Ga:Zn = 1:0:3, cooled at 30 K/ps", "note": "Over 7 of 7 sites, with a standard error of about 0.10.", "HSE06, relaxed": 0.52}, {"member": "In:Ga:Zn = 1:0:5, cooled at 30 K/ps", "note": "Over 6 of 6 sites, with a standard error of about 0.05.", "HSE06, relaxed": 0.4}]}, {"quantity": "the mean over sites of the correlation energy U, which is the second electron's level less the first's, in eV", "methods_and_checks": ["Plane-wave PAW DFT in our DFT code, in periodic amorphous cells of about 72 metal atoms that a learned potential quenched and r²SCAN relaxed. r²SCAN found the structures, and the hybrids are single points there. DD-PBE0 has 1/ε∞ of exact exchange, and HISS is a double range-separated hybrid. Each site is an O that was chosen for having the largest share of its cell's highest filled level in r²SCAN. \"HSE06, relaxed\" is no single point, but has each structure converged again in HSE06. At each charge DFT relaxed starting structures about the site. Where a first round of those gave a form of the wanted sort, with an even number of electrons, a learned potential proposed more. The lowest form of that sort was taken, which needn't be the lowest in the cell. Where hops were searched, it then settled, step by step, into any lower minimum that it reaches with its charge kept, either over less than 0.2 eV or, if that minimum is no hop away, by a way no higher than its lowest hop. The film wasn't annealed about it. No atom comes or goes, and charge 0 is the perfect film. At +2 two O are bonded, as a peroxide. The first starts lay within about 3.5 Å of the chosen O, and were followed wherever they relaxed to. At +1 one hole is trapped, within 4.2 Å of the chosen O, and may lie on other atoms. A single hole counts as trapped if two atoms have at least 0.45 of its spin in r²SCAN, by Hirshfeld's moments. r²SCAN tends to spread a hole, and to distort the film too little about it. It may find none where a hybrid would, and the hybrids' single points may bind one too weakly. That, or a missed form, would make the correlation energy U too low. So a hole was also relaxed in HSE06 directly, with the metals pushed back from one O near the defect, and the spin set there. It began from r²SCAN's lowest minimum, or from the form with no hole, and r²SCAN's starts may include its result. In \"HSE06, relaxed\", levels and comparisons between sites take the lower of the two forms, unless that hole went over 4.2 Å away. Where it's over 0.1 eV the lower, those comparisons leave out the other methods' values that involve this charge, as a film's means always do. They leave out those values in every method where HSE06's hole didn't stay at the defect, and r²SCAN's lies over 0.2 eV above one that spread or went elsewhere. A formation energy has the Fermi level at the same method's conduction edge and has Kumagai and Oba's correction for a charge's images. A level (q/q′) is the Fermi level at which those charges' lowest forms tie. Unless they say otherwise, levels are counted from the same method's conduction edge in the perfect cell, with its atoms at rest, so a positive one is in the band. The valence edge is that cell's highest filled level, and a level under it means that the holes would rather be in the band. Two charges' forms may lie at different places, and what is calculated from both then includes the energy of that move. A site that has no such form, as one that traps nothing, has no value. Two sites that lead to one form count once. The methods share their sites, so they can agree on a difference that is only the sites' scatter. At 30 sites of ten such defects in three compositions, r²SCAN's search was repeated with up to twice the starts and other random shakes. Of their 55 forms, 51 kept their energy within 0.05 eV. The other four differed by 0.3 to 0.5 eV (20 to 35% of r²SCAN's mean gap), two each way, so a search can miss a lower form. In cells four times as large, relaxed again in r²SCAN at the lower cutoff and with no new search, 55 formation energies moved by 0.13 eV, and 39 levels by 0.12 (root mean squares; both about 9% of that gap). Those of charged added O, of two holes and of two trapped electrons moved by up to 0.5. One lone hole spread further there. At the same structures, 16 r²SCAN levels differed in VASP by 0.04 eV, and 47 formation energies by 0.08 (root mean squares; 3 and 6% of that gap). From each method's conduction edge, 27 two-electron levels of added O, and of N, F or Cl in an O's place, lay on average 0.60 eV higher in r²SCAN than in the RPA with G₀W₀'s edge, and 0.42 higher in HSE06 (20 and 14% of G₀W₀'s gap). DD-PBE0's and HISS's differed from the RPA's by 2 and 4% of it (root mean squares). No energy or level of this defect in an amorphous film was compared with a measurement, so those and their trends with composition are unchecked. We found no sound measured energy of a peroxide of In, Ga or Zn. In crystals, the enthalpies of making Li₂O₂, SrO₂ and BaO₂ from their metals' oxides and O₂ were compared with measured ones, at 298 K and with r²SCAN's harmonic modes. HSE06's were too high by 0.29 eV for each added O (a root mean square; 49% of their size), which misses our bar of 0.2 eV, DD-PBE0's by 49%, HISS's by 41% and r²SCAN's by 27%. HSE06's changes between metals were off by 17% of the measured changes, within our bar of 50%. In crystalline β-Ga₂O₃ a spin resonance is put down to a hole that traps itself on one O, though that is disputed. r²SCAN's search found none there, which is a miss. HSE06's direct relaxation was added after that, and so doesn't count, but traps one, with its level 0.14 eV (3% of the gap) over the valence edge. HSE06's gap of amorphous InGaZnO₄ is 21% under measured ones, and DD-PBE0's and HISS's are 8 to 9% over."], "members": [{"member": "In:Ga:Zn = 1:0:0, cooled at 30 K/ps", "note": "Over 6 of 7 sites, with a standard error of about 0.12.", "HSE06, relaxed": -0.5}, {"member": "In:Ga:Zn = 5:0:1, cooled at 30 K/ps", "note": "Over 7 of 7 sites, with a standard error of about 0.31.", "HSE06, relaxed": -0.9}, {"member": "In:Ga:Zn = 2:0:1, cooled at 30 K/ps", "note": "Over 7 of 8 sites, with a standard error of about 0.10.", "HSE06, relaxed": -0.94}, {"member": "In:Ga:Zn = 1:0:1, cooled at 10 K/ps", "note": "Over 5 of 7 sites, with a standard error of about 0.16. Those that have it needn't be typical.", "HSE06, relaxed": -0.85}, {"member": "In:Ga:Zn = 1:0:2, cooled at 10 K/ps", "note": "Over 7 of 7 sites, with a standard error of about 0.09.", "HSE06, relaxed": -0.66}, {"member": "In:Ga:Zn = 1:0:3, cooled at 30 K/ps", "note": "Over 7 of 7 sites, with a standard error of about 0.08.", "HSE06, relaxed": -0.59}, {"member": "In:Ga:Zn = 1:0:5, cooled at 30 K/ps", "note": "Over 6 of 6 sites, with a standard error of about 0.07.", "HSE06, relaxed": -0.52}]}, {"quantity": "the mean over sites of the formation energy at charge +2, in eV", "methods_and_checks": ["Plane-wave PAW DFT in our DFT code, in periodic amorphous cells of about 72 metal atoms that a learned potential quenched and r²SCAN relaxed. r²SCAN found the structures, and the hybrids are single points there. DD-PBE0 has 1/ε∞ of exact exchange, and HISS is a double range-separated hybrid. Each site is an O that was chosen for having the largest share of its cell's highest filled level in r²SCAN. \"HSE06, relaxed\" is no single point, but has each structure converged again in HSE06. At each charge DFT relaxed starting structures about the site. Where a first round of those gave a form of the wanted sort, with an even number of electrons, a learned potential proposed more. The lowest form of that sort was taken, which needn't be the lowest in the cell. Where hops were searched, it then settled, step by step, into any lower minimum that it reaches with its charge kept, either over less than 0.2 eV or, if that minimum is no hop away, by a way no higher than its lowest hop. The film wasn't annealed about it. No atom comes or goes, and charge 0 is the perfect film. At +2 two O are bonded, as a peroxide. The first starts lay within about 3.5 Å of the chosen O, and were followed wherever they relaxed to. At +1 one hole is trapped, within 4.2 Å of the chosen O, and may lie on other atoms. A single hole counts as trapped if two atoms have at least 0.45 of its spin in r²SCAN, by Hirshfeld's moments. r²SCAN tends to spread a hole, and to distort the film too little about it. It may find none where a hybrid would, and the hybrids' single points may bind one too weakly. That, or a missed form, would make the correlation energy U too low. So a hole was also relaxed in HSE06 directly, with the metals pushed back from one O near the defect, and the spin set there. It began from r²SCAN's lowest minimum, or from the form with no hole, and r²SCAN's starts may include its result. In \"HSE06, relaxed\", levels and comparisons between sites take the lower of the two forms, unless that hole went over 4.2 Å away. Where it's over 0.1 eV the lower, those comparisons leave out the other methods' values that involve this charge, as a film's means always do. They leave out those values in every method where HSE06's hole didn't stay at the defect, and r²SCAN's lies over 0.2 eV above one that spread or went elsewhere. A formation energy has the Fermi level at the same method's conduction edge and has Kumagai and Oba's correction for a charge's images. A level (q/q′) is the Fermi level at which those charges' lowest forms tie. Unless they say otherwise, levels are counted from the same method's conduction edge in the perfect cell, with its atoms at rest, so a positive one is in the band. The valence edge is that cell's highest filled level, and a level under it means that the holes would rather be in the band. Two charges' forms may lie at different places, and what is calculated from both then includes the energy of that move. A site that has no such form, as one that traps nothing, has no value. Two sites that lead to one form count once. The methods share their sites, so they can agree on a difference that is only the sites' scatter. At 30 sites of ten such defects in three compositions, r²SCAN's search was repeated with up to twice the starts and other random shakes. Of their 55 forms, 51 kept their energy within 0.05 eV. The other four differed by 0.3 to 0.5 eV (20 to 35% of r²SCAN's mean gap), two each way, so a search can miss a lower form. In cells four times as large, relaxed again in r²SCAN at the lower cutoff and with no new search, 55 formation energies moved by 0.13 eV, and 39 levels by 0.12 (root mean squares; both about 9% of that gap). Those of charged added O, of two holes and of two trapped electrons moved by up to 0.5. One lone hole spread further there. At the same structures, 16 r²SCAN levels differed in VASP by 0.04 eV, and 47 formation energies by 0.08 (root mean squares; 3 and 6% of that gap). From each method's conduction edge, 27 two-electron levels of added O, and of N, F or Cl in an O's place, lay on average 0.60 eV higher in r²SCAN than in the RPA with G₀W₀'s edge, and 0.42 higher in HSE06 (20 and 14% of G₀W₀'s gap). DD-PBE0's and HISS's differed from the RPA's by 2 and 4% of it (root mean squares). No energy or level of this defect in an amorphous film was compared with a measurement, so those and their trends with composition are unchecked. We found no sound measured energy of a peroxide of In, Ga or Zn. In crystals, the enthalpies of making Li₂O₂, SrO₂ and BaO₂ from their metals' oxides and O₂ were compared with measured ones, at 298 K and with r²SCAN's harmonic modes. HSE06's were too high by 0.29 eV for each added O (a root mean square; 49% of their size), which misses our bar of 0.2 eV, DD-PBE0's by 49%, HISS's by 41% and r²SCAN's by 27%. HSE06's changes between metals were off by 17% of the measured changes, within our bar of 50%. In crystalline β-Ga₂O₃ a spin resonance is put down to a hole that traps itself on one O, though that is disputed. r²SCAN's search found none there, which is a miss. HSE06's direct relaxation was added after that, and so doesn't count, but traps one, with its level 0.14 eV (3% of the gap) over the valence edge. HSE06's gap of amorphous InGaZnO₄ is 21% under measured ones, and DD-PBE0's and HISS's are 8 to 9% over."], "members": [{"member": "In:Ga:Zn = 1:0:0, cooled at 30 K/ps", "note": "Over 6 of 7 sites, with a standard error of about 0.06.", "r²SCAN": 1.76, "HSE06": 2.05, "DD-PBE0": 2.6, "HISS": 3.06, "HSE06, relaxed": 2.08}, {"member": "In:Ga:Zn = 5:0:1, cooled at 30 K/ps", "note": "Over 7 of 7 sites, with a standard error of about 0.20.", "r²SCAN": 1.65, "HSE06": 1.84, "DD-PBE0": 2.4, "HISS": 2.71, "HSE06, relaxed": 1.91}, {"member": "In:Ga:Zn = 2:0:1, cooled at 30 K/ps", "note": "Over 7 of 8 sites, with a standard error of about 0.09.", "r²SCAN": 1.91, "HSE06": 2.19, "DD-PBE0": 2.77, "HISS": 3.11, "HSE06, relaxed": 2.24}, {"member": "In:Ga:Zn = 1:0:1, cooled at 10 K/ps", "note": "Over 6 of 7 sites, with a standard error of about 0.21.", "r²SCAN": 2.02, "HSE06": 2.31, "DD-PBE0": 2.9, "HISS": 3.22, "HSE06, relaxed": 2.36}, {"member": "In:Ga:Zn = 1:0:2, cooled at 10 K/ps", "note": "Over 7 of 7 sites, with a standard error of about 0.12.", "r²SCAN": 2.37, "HSE06": 2.76, "DD-PBE0": 3.36, "HISS": 3.73, "HSE06, relaxed": 2.79}, {"member": "In:Ga:Zn = 1:0:3, cooled at 30 K/ps", "note": "Over 7 of 7 sites, with a standard error of about 0.19.", "r²SCAN": 2.17, "HSE06": 2.55, "DD-PBE0": 3.17, "HISS": 3.43, "HSE06, relaxed": 2.57}, {"member": "In:Ga:Zn = 1:0:5, cooled at 30 K/ps", "note": "Over 6 of 6 sites, with a standard error of about 0.16.", "r²SCAN": 2.42, "HSE06": 2.8, "DD-PBE0": 3.44, "HISS": 3.71, "HSE06, relaxed": 2.82}], "agreement": {"margin": 0.3, "all methods": {"on_each_member's_sign": {"agree": 7, "disagree": 0}, "on_each_pair's_order": {"agree": 11, "disagree": 0, "too_close_to_tell": 10}}, "HSE06 against r²SCAN": {"on_each_member's_sign": {"agree": 7, "disagree": 0}, "on_each_pair's_order": {"agree": 11, "disagree": 0, "too_close_to_tell": 10}, "mean_difference": 0.314, "mean_absolute_difference_as_percent_of_the_mean_size": 15.4, "mean_absolute_difference_in_changes_between_members_as_percent_of_their_mean_size": 23.5}, "DD-PBE0 against r²SCAN": {"on_each_member's_sign": {"agree": 7, "disagree": 0}, "on_each_pair's_order": {"agree": 11, "disagree": 0, "too_close_to_tell": 10}, "mean_difference": 0.906, "mean_absolute_difference_as_percent_of_the_mean_size": 44.3, "mean_absolute_difference_in_changes_between_members_as_percent_of_their_mean_size": 33.2}, "HISS against r²SCAN": {"on_each_member's_sign": {"agree": 7, "disagree": 0}, "on_each_pair's_order": {"agree": 11, "disagree": 0, "too_close_to_tell": 10}, "mean_difference": 1.24, "mean_absolute_difference_as_percent_of_the_mean_size": 60.6, "mean_absolute_difference_in_changes_between_members_as_percent_of_their_mean_size": 31.4}, "HSE06, relaxed against r²SCAN": {"on_each_member's_sign": {"agree": 7, "disagree": 0}, "on_each_pair's_order": {"agree": 11, "disagree": 0, "too_close_to_tell": 10}, "mean_difference": 0.353, "mean_absolute_difference_as_percent_of_the_mean_size": 17.3, "mean_absolute_difference_in_changes_between_members_as_percent_of_their_mean_size": 18.7}}}, {"quantity": "the mean over sites of the formation energy at charge +1, in eV", "methods_and_checks": ["Plane-wave PAW DFT in our DFT code, in periodic amorphous cells of about 72 metal atoms that a learned potential quenched and r²SCAN relaxed. r²SCAN found the structures, and the hybrids are single points there. DD-PBE0 has 1/ε∞ of exact exchange, and HISS is a double range-separated hybrid. Each site is an O that was chosen for having the largest share of its cell's highest filled level in r²SCAN. \"HSE06, relaxed\" is no single point, but has each structure converged again in HSE06. At each charge DFT relaxed starting structures about the site. Where a first round of those gave a form of the wanted sort, with an even number of electrons, a learned potential proposed more. The lowest form of that sort was taken, which needn't be the lowest in the cell. Where hops were searched, it then settled, step by step, into any lower minimum that it reaches with its charge kept, either over less than 0.2 eV or, if that minimum is no hop away, by a way no higher than its lowest hop. The film wasn't annealed about it. No atom comes or goes, and charge 0 is the perfect film. At +2 two O are bonded, as a peroxide. The first starts lay within about 3.5 Å of the chosen O, and were followed wherever they relaxed to. At +1 one hole is trapped, within 4.2 Å of the chosen O, and may lie on other atoms. A single hole counts as trapped if two atoms have at least 0.45 of its spin in r²SCAN, by Hirshfeld's moments. r²SCAN tends to spread a hole, and to distort the film too little about it. It may find none where a hybrid would, and the hybrids' single points may bind one too weakly. That, or a missed form, would make the correlation energy U too low. So a hole was also relaxed in HSE06 directly, with the metals pushed back from one O near the defect, and the spin set there. It began from r²SCAN's lowest minimum, or from the form with no hole, and r²SCAN's starts may include its result. In \"HSE06, relaxed\", levels and comparisons between sites take the lower of the two forms, unless that hole went over 4.2 Å away. Where it's over 0.1 eV the lower, those comparisons leave out the other methods' values that involve this charge, as a film's means always do. They leave out those values in every method where HSE06's hole didn't stay at the defect, and r²SCAN's lies over 0.2 eV above one that spread or went elsewhere. A formation energy has the Fermi level at the same method's conduction edge and has Kumagai and Oba's correction for a charge's images. A level (q/q′) is the Fermi level at which those charges' lowest forms tie. Unless they say otherwise, levels are counted from the same method's conduction edge in the perfect cell, with its atoms at rest, so a positive one is in the band. The valence edge is that cell's highest filled level, and a level under it means that the holes would rather be in the band. Two charges' forms may lie at different places, and what is calculated from both then includes the energy of that move. A site that has no such form, as one that traps nothing, has no value. Two sites that lead to one form count once. The methods share their sites, so they can agree on a difference that is only the sites' scatter. At 30 sites of ten such defects in three compositions, r²SCAN's search was repeated with up to twice the starts and other random shakes. Of their 55 forms, 51 kept their energy within 0.05 eV. The other four differed by 0.3 to 0.5 eV (20 to 35% of r²SCAN's mean gap), two each way, so a search can miss a lower form. In cells four times as large, relaxed again in r²SCAN at the lower cutoff and with no new search, 55 formation energies moved by 0.13 eV, and 39 levels by 0.12 (root mean squares; both about 9% of that gap). Those of charged added O, of two holes and of two trapped electrons moved by up to 0.5. One lone hole spread further there. At the same structures, 16 r²SCAN levels differed in VASP by 0.04 eV, and 47 formation energies by 0.08 (root mean squares; 3 and 6% of that gap). From each method's conduction edge, 27 two-electron levels of added O, and of N, F or Cl in an O's place, lay on average 0.60 eV higher in r²SCAN than in the RPA with G₀W₀'s edge, and 0.42 higher in HSE06 (20 and 14% of G₀W₀'s gap). DD-PBE0's and HISS's differed from the RPA's by 2 and 4% of it (root mean squares). No energy or level of this defect in an amorphous film was compared with a measurement, so those and their trends with composition are unchecked. We found no sound measured energy of a peroxide of In, Ga or Zn. In crystals, the enthalpies of making Li₂O₂, SrO₂ and BaO₂ from their metals' oxides and O₂ were compared with measured ones, at 298 K and with r²SCAN's harmonic modes. HSE06's were too high by 0.29 eV for each added O (a root mean square; 49% of their size), which misses our bar of 0.2 eV, DD-PBE0's by 49%, HISS's by 41% and r²SCAN's by 27%. HSE06's changes between metals were off by 17% of the measured changes, within our bar of 50%. In crystalline β-Ga₂O₃ a spin resonance is put down to a hole that traps itself on one O, though that is disputed. r²SCAN's search found none there, which is a miss. HSE06's direct relaxation was added after that, and so doesn't count, but traps one, with its level 0.14 eV (3% of the gap) over the valence edge. HSE06's gap of amorphous InGaZnO₄ is 21% under measured ones, and DD-PBE0's and HISS's are 8 to 9% over."], "members": [{"member": "In:Ga:Zn = 1:0:0, cooled at 30 K/ps", "note": "Over 7 of 7 sites, with a standard error of about 0.05.", "HSE06, relaxed": 1.29}, {"member": "In:Ga:Zn = 5:0:1, cooled at 30 K/ps", "note": "Over 7 of 7 sites, with a standard error of about 0.07.", "HSE06, relaxed": 1.4}, {"member": "In:Ga:Zn = 2:0:1, cooled at 30 K/ps", "note": "Over 8 of 8 sites, with a standard error of about 0.07.", "HSE06, relaxed": 1.61}, {"member": "In:Ga:Zn = 1:0:1, cooled at 10 K/ps", "note": "Over 6 of 7 sites, with a standard error of about 0.05.", "HSE06, relaxed": 1.6}, {"member": "In:Ga:Zn = 1:0:2, cooled at 10 K/ps", "note": "Over 7 of 7 sites, with a standard error of about 0.08.", "HSE06, relaxed": 1.72}, {"member": "In:Ga:Zn = 1:0:3, cooled at 30 K/ps", "note": "Over 7 of 7 sites, with a standard error of about 0.11.", "HSE06, relaxed": 1.58}, {"member": "In:Ga:Zn = 1:0:5, cooled at 30 K/ps", "note": "Over 6 of 6 sites, with a standard error of about 0.08.", "HSE06, relaxed": 1.67}]}]}